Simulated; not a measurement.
{"material": "ErGa₃ on InP(001)", "family": "metallic compounds on III–V and II–VI semiconductors", "design": {"semiconductor": "InP", "face": "(001)", "contact": "ErGa3"}, "name": "ErGa₃ on InP(001)", "semiconductor": "InP", "semiconductor_face": "(001)", "contact": "ErGa3", "contact_structure": "relaxed from COD 1525486", "contact_space_group": "Pm-3m", "spin": "none, so any magnetic order is left out", "terminating_element": null, "segregated_element": null, "method": "Periodic cells of alternating semiconductor and contact, each with two interfaces and its own orientation of the contact, which takes the strain. The learned potential PET-MAD chose each cell's endings and arrangement. Our DFT code then relaxed all but the semiconductor's middle in r²SCAN (PAW, 480 eV). A barrier joins r²SCAN's Fermi level to the bulk's HSE06 band edges through the electrostatic potential in that middle, with spin–orbit coupling in the valence edge. It and the interface energy are means of the cell's two interfaces. The interface energy is against the bulk semiconductor and the strained contact, whose strain energy is the learned potential's, at the chemical potentials given, which are in the middle of any range that is left free, and against the pure element for any added atoms. That with no reservoir has each cell at the potentials that favour it least, of those that the two crystals allow. A relaxation has settled once its forces are under 0.12 eV/Å and the next step promises under 0.03 eV, or once they are under 0.35 eV/Å and two steps have gained under 0.03 eV.", "check_against_measurements": {"summary": "This method failed its comparison with measurements on such contacts. Against 47 published barriers of cleanly laid contacts on III–V crystals, nearly all pure metals and two on an antimony-covered face, it was 0.30 eV off (root mean square), and 0.19 eV too low on average. The difference between two contacts on one crystal was 0.22 eV off, which is worse than the 0.17 eV of predicting none, though the difference between two semiconductors under one metal did beat that. These compounds, the ordered alloys and interface energies are unchecked. So these values are this method's, and aren't known to be a real contact's.", "properties": {}}, "known_limit": "Where our DFT code holds a lanthanide's 4f shell in the core, it uses pslibrary's PAW files with an added f projector. That projector was set by agreement with VASP, so a repeat in VASP isn't wholly independent.", "notes": ["the 4f electrons of Er are held in the core, as for a trivalent atom", "every interface is clean and at 0 K; the search lets the outer 3 to 4 Å of each crystal mix, which for a reactive metal can take up most or all of the contact, as that may be only 11 Å thick", "the search is short and can miss the lowest arrangement, and the barriers have no image lowering or band bending", "the k-mesh is shifted to leave out the zone's centre, so states at a band's very edge aren't sampled; a negative barrier means that the Fermi level lies in the band, and its size is rough", "VASP supplied the band edges' small steps from the k-mesh to the true extrema, and the spin–orbit shift", "the learned potential was given Y in place of Er"], "caution": "Some of these results are doubtful; see the notes after them.", "electron_barrier_eV": -0.17, "hole_barrier_eV": 1.5, "hse06_band_gap_eV": 1.34, "interface_energy_J_per_m2": -0.01, "interface_energy_with_no_reservoir_J_per_m2": 0.86, "values_are": "means over the cells", "cells_without_a_result": 0, "barrier_standard_error_eV": 0.14, "barrier_standard_error_is": "from these cells' scatter", "chemical_potentials_against_the_elements_eV": {"In": -0.38, "P": -0.38, "Er": -1.09, "Ga": -0.36}, "cells": [{"contact_face": "(100)", "contact_strains_percent": [-0.7, -0.7], "area_angstrom2": 69.7, "formula": "Er17Ga36In32P36", "electron_barrier_eV": -0.31, "hole_barrier_eV": 1.65, "interface_energy_J_per_m2": -0.04, "rough_electron_barriers_at_the_semiconductors_upper_and_lower_faces_from_the_field_in_its_middle_eV": [-0.24, -0.38], "k_mesh": [4, 4, 1], "largest_force_eV_per_angstrom": 0.085, "relaxation_settled": true, "thickest_mixed_layer_angstrom": 2.0, "contact_atoms": 53, "contact_atoms_over_3.6_angstrom_from_the_semiconductors": 40, "structure_from_the_learned_potential": {"lattice_angstrom": [[8.349, 0.0, 0.0], [0.0, 8.349, 0.0], [-2.085, 3.944, 40.541]], "species": ["Ga", "Ga", "Ga", "Ga", "Ga", "Ga", "Ga", "Ga", "Ga", "Ga", "Er", "Er", "Er", "Er", "P", "P", "P", "P", "Er", "In", "In", "In", "In", "P", "P", "P", "P", "In", "In", "In", "In", "P", "P", "P", "P", "In", "In", "In", "In", "P", "P", "P", "P", "In", "In", "In", "In", "P", "P", "P", "P", "In", "In", "In", "In", "P", "P", "P", "P", "In", "In", "In", "In", "P", "P", "P", "P", "In", "In", "In", "In", "P", "P", "P", "P", "In", "In", "In", "In", "P", "P", "P", "P", "Er", "Er", "Er", "Er", "Ga", "Ga", "Ga", "Ga", "Ga", "Ga", "Ga", "Ga", "Ga", "Ga", "Ga", "Ga", "Ga", "Ga", "Er", "Er", "Er", "Er", "Ga", "Ga", "Ga", "Ga", "Ga", "Ga", "Ga", "Ga", "Ga", "Ga", "Ga", "Ga", "Er", "Er", "Er", "Er"], "cartesian_positions_angstrom": [[7.99, 6.441, -16.224], [6.211, 0.132, -16.091], [4.546, 6.498, -16.165], [0.121, 2.379, -16.022], [6.273, 4.508, -16.023], [2.164, 0.633, -16.095], [4.104, 2.338, -15.947], [2.113, 4.017, -15.992], [2.102, 6.491, -15.288], [6.278, 2.334, -14.367], [0.027, 0.105, -14.109], [4.208, 0.062, -13.743], [4.237, 4.611, -13.746], [0.004, 4.559, -13.725], [6.433, 6.562, -12.72], [1.932, 6.577, -12.657], [4.138, 2.315, -12.016], [0.032, 2.027, -11.942], [8.35, 7.797, -10.862], [6.19, 2.214, -10.513], [2.155, 2.198, -10.45], [5.561, 6.197, -10.319], [2.823, 6.187, -10.248], [6.293, 0.036, -8.966], [2.051, 0.017, -8.935], [6.268, 4.184, -8.894], [2.084, 4.177, -8.855], [4.188, 4.114, -7.384], [4.181, 8.33, -7.387], [-0.01, 4.216, -7.41], [-0.012, 8.39, -7.329], [4.18, 6.233, -5.942], [4.178, 2.05, -5.915], [-0.003, 6.28, -5.915], [-0.001, 2.134, -5.917], [6.262, 2.087, -4.428], [6.262, 6.262, -4.428], [2.087, 2.087, -4.428], [2.087, 6.262, -4.428], [6.262, 4.174, -2.952], [6.262, 0.0, -2.952], [2.087, 4.174, -2.952], [2.087, 0.0, -2.952], [0.0, 8.349, -1.476], [0.0, 4.174, -1.476], [4.174, 8.349, -1.476], [4.174, 4.174, -1.476], [0.0, 2.087, 0.0], [0.0, 6.262, 0.0], [4.174, 2.087, 0.0], [4.174, 6.262, 0.0], [2.087, 6.262, 1.476], [2.087, 2.087, 1.476], [6.262, 6.262, 1.476], [6.262, 2.087, 1.476], [2.087, 0.0, 2.952], [2.087, 4.174, 2.952], [6.262, 0.0, 2.952], [6.262, 4.174, 2.952], [4.174, 4.174, 4.428], [4.174, 8.349, 4.428], [0.0, 4.174, 4.428], [0.0, 0.0, 4.428], [4.174, 6.261, 5.94], [4.174, 2.086, 5.914], [0.0, 6.261, 5.916], [-0.0, 2.087, 5.94], [6.243, 2.088, 7.378], [6.278, 6.264, 7.379], [2.104, 2.089, 7.377], [2.07, 6.263, 7.379], [6.256, 4.175, 8.884], [2.088, 8.351, 8.884], [2.09, 4.173, 8.885], [6.258, 0.001, 8.886], [-0.003, 4.027, 10.321], [4.171, 8.186, 10.335], [-0.001, 0.144, 10.327], [4.173, 4.334, 10.34], [4.18, 2.086, 11.828], [0.01, 6.259, 11.822], [4.176, 6.263, 12.156], [0.001, 2.09, 12.142], [6.275, 0.028, 13.189], [2.071, 4.165, 13.189], [2.077, 0.025, 13.194], [6.281, 4.161, 13.193], [4.175, 2.098, 14.183], [-0.001, 6.27, 14.17], [0.003, 0.225, 15.504], [4.178, 4.427, 15.439], [4.182, 8.116, 15.442], [0.007, 3.965, 15.507], [2.318, 6.266, 15.445], [6.474, 2.09, 15.526], [6.036, 6.27, 15.448], [1.881, 2.096, 15.526], [4.18, 2.095, 17.192], [4.182, 6.273, 19.096], [0.006, 2.098, 18.151], [0.004, 6.269, 17.162], [2.136, -0.044, 17.745], [2.139, 4.234, 17.755], [6.225, -0.045, 17.755], [6.225, 4.23, 17.745], [2.093, 2.092, 19.924], [1.66, 6.28, 19.939], [6.27, 2.101, 19.93], [6.715, 6.256, 19.931], [4.176, 0.446, 19.906], [4.192, 3.753, 19.91], [0.012, 0.011, 19.935], [0.007, 4.177, 19.941], [4.188, 2.092, 22.123], [4.182, 6.277, 22.929], [0.009, 2.093, 21.744], [0.024, 6.276, 22.273], [2.111, -0.011, 22.173], [2.126, 4.215, 22.136], [6.252, -0.038, 22.133], [6.264, 4.208, 22.19]]}, "structure_relaxed_in_r2scan": {"lattice_angstrom": [[8.349, 0.0, 0.0], [0.0, 8.349, 0.0], [-2.203, 3.964, 40.258]], "species": ["Ga", "Ga", "Ga", "Ga", "Ga", "Ga", "Ga", "Ga", "Ga", "Ga", "Er", "Er", "Er", "Er", "P", "P", "P", "P", "Er", "In", "In", "In", "In", "P", "P", "P", "P", "In", "In", "In", "In", "P", "P", "P", "P", "In", "In", "In", "In", "P", "P", "P", "P", "In", "In", "In", "In", "P", "P", "P", "P", "In", "In", "In", "In", "P", "P", "P", "P", "In", "In", "In", "In", "P", "P", "P", "P", "In", "In", "In", "In", "P", "P", "P", "P", "In", "In", "In", "In", "P", "P", "P", "P", "Er", "Er", "Er", "Er", "Ga", "Ga", "Ga", "Ga", "Ga", "Ga", "Ga", "Ga", "Ga", "Ga", "Ga", "Ga", "Ga", "Ga", "Er", "Er", "Er", "Er", "Ga", "Ga", "Ga", "Ga", "Ga", "Ga", "Ga", "Ga", "Ga", "Ga", "Ga", "Ga", "Er", "Er", "Er", "Er"], "cartesian_positions_angstrom": [[8.321, 6.423, -16.161], [6.363, 0.114, -16.176], [4.51, 6.478, -16.175], [0.239, 2.376, -16.041], [6.418, 4.503, -16.137], [2.248, 0.429, -16.075], [4.197, 2.328, -16.046], [2.203, 4.191, -15.988], [2.31, 6.455, -14.654], [6.396, 2.325, -14.432], [0.046, 0.121, -14.081], [4.45, 0.155, -13.863], [4.513, 4.492, -13.828], [-0.052, 4.554, -13.746], [6.384, 6.584, -12.807], [1.548, 6.541, -12.421], [4.095, 2.292, -12.046], [0.002, 2.079, -11.938], [8.286, 7.975, -10.796], [6.14, 2.247, -10.545], [2.14, 2.203, -10.45], [5.573, 6.219, -10.377], [2.824, 6.215, -10.248], [6.242, 0.056, -8.946], [2.025, 0.017, -8.911], [6.255, 4.202, -8.901], [2.077, 4.189, -8.85], [4.176, 4.128, -7.407], [4.149, 8.352, -7.39], [-0.018, 4.21, -7.432], [-0.042, 8.373, -7.331], [4.174, 6.244, -5.931], [4.174, 2.071, -5.899], [-0.009, 6.264, -5.902], [-0.007, 2.132, -5.91], [6.262, 2.087, -4.428], [6.262, 6.262, -4.428], [2.087, 2.087, -4.428], [2.087, 6.262, -4.428], [6.262, 4.174, -2.952], [6.262, 0.0, -2.952], [2.087, 4.174, -2.952], [2.087, 0.0, -2.952], [0.0, 8.349, -1.476], [0.0, 4.174, -1.476], [4.174, 8.349, -1.476], [4.174, 4.174, -1.476], [0.0, 2.087, 0.0], [0.0, 6.262, 0.0], [4.174, 2.087, 0.0], [4.174, 6.262, 0.0], [2.087, 6.262, 1.476], [2.087, 2.087, 1.476], [6.262, 6.262, 1.476], [6.262, 2.087, 1.476], [2.087, 0.0, 2.952], [2.087, 4.174, 2.952], [6.262, 0.0, 2.952], [6.262, 4.174, 2.952], [4.174, 4.174, 4.428], [4.174, 8.349, 4.428], [0.0, 4.174, 4.428], [0.0, 0.0, 4.428], [4.175, 6.262, 5.929], [4.175, 2.087, 5.9], [0.001, 6.262, 5.901], [0.001, 2.087, 5.929], [6.238, 2.088, 7.406], [6.286, 6.263, 7.407], [2.113, 2.088, 7.407], [2.065, 6.263, 7.408], [6.262, 4.175, 8.896], [2.091, 8.35, 8.898], [2.091, 4.176, 8.897], [6.263, 0.001, 8.896], [0.002, 4.005, 10.394], [4.179, 8.178, 10.401], [0.002, 0.17, 10.396], [4.177, 4.345, 10.402], [4.178, 2.086, 11.816], [0.002, 6.262, 11.802], [4.179, 6.264, 12.268], [0.004, 2.09, 12.251], [6.265, 0.02, 13.275], [2.094, 4.183, 13.27], [2.097, 0.02, 13.272], [6.267, 4.184, 13.271], [4.182, 2.099, 14.144], [0.007, 6.276, 14.129], [0.008, 0.223, 15.465], [4.18, 4.401, 15.48], [4.18, 8.148, 15.483], [0.008, 3.977, 15.464], [2.246, 6.274, 15.505], [6.433, 2.101, 15.513], [6.118, 6.275, 15.509], [1.932, 2.102, 15.509], [4.179, 2.103, 17.309], [4.182, 6.272, 17.953], [0.01, 2.1, 17.972], [0.01, 6.268, 17.278], [2.086, 0.015, 17.689], [2.085, 4.184, 17.69], [6.278, 0.016, 17.693], [6.28, 4.183, 17.688], [2.122, 2.095, 19.81], [2.082, 6.279, 19.818], [6.258, 2.103, 19.817], [6.264, 6.269, 19.823], [4.178, 0.022, 19.828], [4.186, 4.165, 19.817], [0.016, -0.035, 19.814], [0.005, 4.229, 19.816], [4.194, 2.098, 21.771], [4.19, 6.285, 22.421], [0.004, 2.094, 22.378], [0.009, 6.269, 21.839], [2.08, 0.007, 21.957], [2.088, 4.194, 21.939], [6.294, -0.0, 21.928], [6.284, 4.195, 21.963]]}}, {"contact_face": "(100)", "contact_strains_percent": [-0.7, -0.7], "area_angstrom2": 87.1, "formula": "Er24Ga49In40P45", "electron_barrier_eV": -0.03, "hole_barrier_eV": 1.36, "interface_energy_J_per_m2": 0.03, "k_mesh": [4, 4, 1], "largest_force_eV_per_angstrom": 0.072, "relaxation_settled": true, "thickest_mixed_layer_angstrom": 3.5, "contact_atoms": 73, "contact_atoms_over_3.6_angstrom_from_the_semiconductors": 46, "structure_from_the_learned_potential": {"lattice_angstrom": [[4.174, 8.349, 0.0], [-8.349, 4.174, 0.0], [-2.777, 3.097, 41.824]], "species": ["Ga", "Ga", "Ga", "Ga", "Ga", "Ga", "Ga", "Ga", "Ga", "Ga", "Ga", "Ga", "Ga", "Ga", "P", "Er", "Er", "Er", "Er", "Er", "Ga", "P", "In", "P", "P", "P", "Er", "Er", "In", "In", "In", "In", "P", "P", "P", "P", "P", "In", "In", "In", "In", "In", "P", "P", "P", "P", "P", "In", "In", "In", "In", "In", "P", "P", "P", "P", "P", "In", "In", "In", "In", "In", "P", "P", "P", "P", "P", "In", "In", "In", "In", "In", "P", "P", "P", "P", "P", "In", "In", "In", "In", "In", "P", "P", "P", "P", "P", "In", "In", "In", "In", "In", "P", "P", "P", "P", "P", "In", "In", "In", "In", "Er", "P", "Er", "In", "P", "P", "P", "Er", "Er", "Er", "Er", "P", "Er", "Ga", "Ga", "Ga", "Ga", "Ga", "Ga", "Ga", "Ga", "Ga", "Ga", "Ga", "Ga", "Ga", "Ga", "Ga", "Ga", "Ga", "Ga", "Ga", "Er", "Er", "Er", "Er", "Er", "Ga", "Ga", "Ga", "Ga", "Ga", "Ga", "Ga", "Ga", "Ga", "Ga", "Ga", "Ga", "Ga", "Ga", "Ga", "Er", "Er", "Er", "Er", "Er"], "cartesian_positions_angstrom": [[-6.364, 7.567, -16.681], [-6.817, 4.675, -16.663], [-1.424, 0.817, -16.677], [-0.944, 3.794, -16.638], [-3.353, 7.009, -16.578], [2.352, 6.288, -16.568], [-2.886, 10.077, -16.514], [-0.496, 6.722, -16.528], [-3.906, 4.177, -16.509], [-0.175, 9.633, -16.479], [-4.619, 8.78, -15.068], [1.203, 7.962, -14.776], [-2.205, 5.362, -14.728], [-5.531, 2.987, -14.55], [0.323, 2.135, -14.517], [-4.263, 11.84, -14.369], [-2.51, 2.482, -14.373], [-5.222, 5.944, -14.328], [0.692, 4.948, -14.272], [-1.734, 8.251, -14.132], [-5.099, 8.545, -12.651], [-0.606, 10.122, -12.378], [-0.568, 2.726, -11.88], [0.01, 6.044, -11.75], [-4.1, 6.542, -11.746], [-4.569, 10.647, -11.734], [1.465, 8.389, -11.761], [-3.908, 3.928, -10.974], [-6.508, 6.342, -10.511], [-2.405, 10.364, -10.454], [-1.948, 6.426, -10.197], [1.928, 6.013, -9.91], [-6.135, 4.161, -9.054], [-2.07, 4.133, -8.983], [2.049, 8.433, -8.997], [-2.071, 8.479, -8.79], [-6.247, 8.098, -8.653], [0.088, 8.411, -7.376], [-4.096, 4.185, -7.396], [-4.13, 8.34, -7.277], [-0.022, -0.004, -7.521], [-0.065, 4.145, -7.325], [-4.169, 2.123, -5.904], [-4.168, 6.227, -5.89], [-4.164, 10.489, -5.936], [-0.009, 2.023, -5.935], [-0.01, 6.284, -5.933], [2.087, 6.262, -4.428], [-2.087, 2.087, -4.428], [-2.087, 6.262, -4.428], [-2.087, 10.436, -4.428], [-6.262, 6.262, -4.428], [2.087, 8.349, -2.952], [-2.087, 4.174, -2.952], [-2.087, 8.349, -2.952], [-6.262, 4.174, -2.952], [2.087, 4.174, -2.952], [-4.174, 8.349, -1.476], [0.0, 0.0, -1.476], [0.0, 4.174, -1.476], [0.0, 8.349, -1.476], [-4.174, 4.174, -1.476], [-4.174, 10.436, 0.0], [0.0, 2.087, 0.0], [0.0, 6.262, 0.0], [-4.174, 2.087, 0.0], [-4.174, 6.262, 0.0], [-2.087, 6.262, 1.476], [-2.087, 10.436, 1.476], [-6.262, 6.262, 1.476], [2.087, 6.262, 1.476], [-2.087, 2.087, 1.476], [-2.087, 8.349, 2.952], [-6.262, 4.174, 2.952], [2.087, 4.174, 2.952], [2.087, 8.349, 2.952], [-2.087, 4.174, 2.952], [0.0, 4.174, 4.428], [0.0, 8.349, 4.428], [-4.174, 4.174, 4.428], [-4.174, 8.349, 4.428], [0.0, 0.0, 4.428], [0.015, 6.258, 5.904], [-4.115, 2.078, 5.929], [-4.138, 6.27, 5.93], [-4.187, 10.433, 5.89], [-0.063, 2.092, 5.929], [-6.284, 6.281, 7.303], [2.097, 6.214, 7.361], [-2.088, 2.104, 7.521], [-2.031, 6.184, 7.416], [-2.077, 10.379, 7.294], [-6.521, 4.144, 8.676], [-1.892, 8.352, 8.837], [-6.288, 8.313, 8.885], [-2.079, 4.197, 9.008], [2.088, 8.255, 9.078], [-4.497, 4.274, 10.033], [-4.021, 8.294, 10.131], [0.113, 0.123, 10.584], [-0.009, 8.835, 10.544], [1.735, 5.976, 10.813], [-4.362, 6.349, 11.709], [-2.052, 4.817, 11.723], [0.573, 2.643, 11.811], [-4.078, 10.285, 11.801], [-4.042, 2.587, 11.939], [-0.29, 6.896, 12.352], [-2.302, 8.141, 13.814], [-5.418, 5.667, 14.185], [-4.528, 11.556, 14.204], [0.396, 4.671, 14.3], [0.141, 1.82, 14.438], [-2.686, 2.261, 14.308], [-1.598, 11.06, 14.536], [0.83, 7.727, 14.485], [-2.453, 5.163, 14.727], [-5.085, 8.563, 14.712], [-0.504, 9.333, 16.281], [-4.185, 3.94, 16.418], [-0.805, 6.56, 16.378], [-3.303, 9.718, 16.382], [2.051, 6.095, 16.416], [-3.666, 6.867, 16.427], [-6.642, 7.284, 16.557], [-7.043, 4.382, 16.501], [2.571, 8.961, 16.574], [-1.274, 3.637, 16.618], [-2.457, 5.184, 18.861], [-4.976, 8.509, 18.802], [0.875, 7.691, 18.684], [-1.644, 11.046, 19.033], [0.012, 1.843, 18.708], [-2.048, 8.134, 18.653], [-4.538, 11.422, 18.626], [-2.942, 2.259, 18.624], [-5.382, 5.589, 18.658], [0.456, 4.784, 18.675], [-3.732, 6.858, 20.843], [2.131, 6.042, 20.838], [-0.362, 9.344, 20.86], [-7.091, 4.38, 20.864], [-1.238, 3.504, 20.842], [-0.824, 6.437, 20.846], [-3.349, 9.772, 20.867], [2.538, 8.937, 20.834], [-4.08, 3.967, 20.874], [-6.637, 7.26, 20.849], [-2.47, 5.177, 22.964], [-4.97, 8.522, 22.847], [0.866, 7.666, 22.813], [-1.622, 11.053, 22.805], [0.013, 1.863, 22.744], [-2.059, 8.127, 23.044], [-4.552, 11.461, 23.082], [-2.882, 2.234, 23.081], [-5.424, 5.616, 23.08], [0.467, 4.759, 23.036]]}, "structure_relaxed_in_r2scan": {"lattice_angstrom": [[4.174, 8.349, 0.0], [-8.349, 4.174, 0.0], [-2.796, 3.053, 41.485]], "species": ["Ga", "Ga", "Ga", "Ga", "Ga", "Ga", "Ga", "Ga", "Ga", "Ga", "Ga", "Ga", "Ga", "Ga", "P", "Er", "Er", "Er", "Er", "Er", "Ga", "P", "In", "P", "P", "P", "Er", "Er", "In", "In", "In", "In", "P", "P", "P", "P", "P", "In", "In", "In", "In", "In", "P", "P", "P", "P", "P", "In", "In", "In", "In", "In", "P", "P", "P", "P", "P", "In", "In", "In", "In", "In", "P", "P", "P", "P", "P", "In", "In", "In", "In", "In", "P", "P", "P", "P", "P", "In", "In", "In", "In", "In", "P", "P", "P", "P", "P", "In", "In", "In", "In", "In", "P", "P", "P", "P", "P", "In", "In", "In", "In", "Er", "P", "Er", "In", "P", "P", "P", "Er", "Er", "Er", "Er", "P", "Er", "Ga", "Ga", "Ga", "Ga", "Ga", "Ga", "Ga", "Ga", "Ga", "Ga", "Ga", "Ga", "Ga", "Ga", "Ga", "Ga", "Ga", "Ga", "Ga", "Er", "Er", "Er", "Er", "Er", "Ga", "Ga", "Ga", "Ga", "Ga", "Ga", "Ga", "Ga", "Ga", "Ga", "Ga", "Ga", "Ga", "Ga", "Ga", "Er", "Er", "Er", "Er", "Er"], "cartesian_positions_angstrom": [[-6.342, 7.627, -16.608], [-6.698, 4.569, -16.604], [-1.381, 0.83, -16.606], [-0.988, 3.913, -16.573], [-3.341, 7.016, -16.485], [2.397, 6.314, -16.507], [-2.849, 10.156, -16.47], [-0.48, 6.723, -16.46], [-3.868, 4.206, -16.446], [-0.094, 9.702, -16.422], [-4.535, 8.842, -15.01], [1.249, 7.947, -14.726], [-2.215, 5.408, -14.582], [-5.458, 3.056, -14.355], [0.339, 2.13, -14.226], [-4.193, 11.896, -14.354], [-2.409, 2.477, -14.353], [-5.259, 5.991, -14.35], [0.716, 4.91, -14.269], [-1.701, 8.357, -14.277], [-5.138, 8.572, -12.628], [-0.545, 9.993, -12.284], [-0.67, 2.896, -11.712], [0.053, 5.957, -11.717], [-4.189, 6.495, -11.758], [-4.532, 10.684, -11.733], [1.507, 8.317, -11.771], [-3.913, 3.897, -11.036], [-6.549, 6.33, -10.491], [-2.393, 10.344, -10.442], [-1.994, 6.413, -10.274], [1.97, 6.011, -9.898], [-6.152, 4.15, -9.043], [-2.117, 4.136, -8.992], [2.051, 8.439, -9.003], [-2.093, 8.435, -8.797], [-6.245, 8.102, -8.626], [0.075, 8.404, -7.404], [-4.127, 4.18, -7.406], [-4.13, 8.334, -7.265], [-0.016, -0.01, -7.538], [-0.093, 4.147, -7.355], [-4.172, 2.112, -5.9], [-4.168, 6.221, -5.872], [-4.166, 10.491, -5.921], [-0.014, 2.028, -5.933], [-0.015, 6.281, -5.93], [2.087, 6.262, -4.428], [-2.087, 2.087, -4.428], [-2.087, 6.262, -4.428], [-2.087, 10.436, -4.428], [-6.262, 6.262, -4.428], [2.087, 8.349, -2.952], [-2.087, 4.174, -2.952], [-2.087, 8.349, -2.952], [-6.262, 4.174, -2.952], [2.087, 4.174, -2.952], [-4.174, 8.349, -1.476], [0.0, 0.0, -1.476], [0.0, 4.174, -1.476], [0.0, 8.349, -1.476], [-4.174, 4.174, -1.476], [-4.174, 10.436, 0.0], [0.0, 2.087, 0.0], [0.0, 6.262, 0.0], [-4.174, 2.087, 0.0], [-4.174, 6.262, 0.0], [-2.087, 6.262, 1.476], [-2.087, 10.436, 1.476], [-6.262, 6.262, 1.476], [2.087, 6.262, 1.476], [-2.087, 2.087, 1.476], [-2.087, 8.349, 2.952], [-6.262, 4.174, 2.952], [2.087, 4.174, 2.952], [2.087, 8.349, 2.952], [-2.087, 4.174, 2.952], [0.0, 4.174, 4.428], [0.0, 8.349, 4.428], [-4.174, 4.174, 4.428], [-4.174, 8.349, 4.428], [0.0, 0.0, 4.428], [-0.002, 6.26, 5.909], [-4.128, 2.079, 5.925], [-4.149, 6.273, 5.931], [-4.199, 10.431, 5.88], [-0.068, 2.095, 5.936], [-6.286, 6.299, 7.343], [2.089, 6.218, 7.382], [-2.107, 2.107, 7.548], [-2.051, 6.198, 7.452], [-2.094, 10.379, 7.304], [-6.521, 4.139, 8.679], [-1.969, 8.37, 8.868], [-6.296, 8.334, 8.918], [-2.092, 4.203, 9.034], [2.043, 8.251, 9.056], [-4.517, 4.244, 10.082], [-4.052, 8.322, 10.267], [0.053, 0.158, 10.549], [-0.061, 8.796, 10.543], [1.679, 5.982, 10.832], [-4.44, 6.291, 11.746], [-2.101, 4.806, 11.744], [0.615, 2.7, 11.744], [-4.191, 10.39, 11.812], [-3.834, 2.514, 11.914], [-0.384, 6.867, 12.341], [-2.143, 8.055, 14.145], [-5.45, 5.7, 14.274], [-4.45, 11.593, 14.275], [0.4, 4.597, 14.35], [0.146, 1.81, 14.328], [-2.601, 2.221, 14.336], [-1.521, 11.029, 14.411], [0.912, 7.684, 14.408], [-2.472, 5.124, 14.701], [-5.027, 8.602, 14.557], [-0.398, 9.383, 16.318], [-4.139, 3.902, 16.407], [-0.749, 6.513, 16.37], [-3.292, 9.765, 16.379], [2.114, 6.061, 16.393], [-3.686, 6.84, 16.422], [-6.531, 7.341, 16.549], [-6.937, 4.264, 16.523], [2.523, 8.899, 16.563], [-1.291, 3.637, 16.599], [-2.462, 5.192, 18.686], [-4.969, 8.538, 18.618], [0.867, 7.678, 18.556], [-1.62, 11.038, 18.608], [0.041, 1.854, 18.656], [-2.042, 8.128, 18.554], [-4.539, 11.444, 18.594], [-2.901, 2.242, 18.596], [-5.377, 5.616, 18.602], [0.456, 4.784, 18.586], [-3.75, 6.875, 20.692], [2.109, 6.046, 20.717], [-0.361, 9.341, 20.714], [-7.05, 4.339, 20.742], [-1.198, 3.511, 20.694], [-0.799, 6.44, 20.679], [-3.292, 9.8, 20.723], [2.577, 8.939, 20.747], [-4.138, 3.925, 20.697], [-6.632, 7.288, 20.737], [-2.463, 5.179, 22.772], [-4.985, 8.515, 22.815], [0.884, 7.705, 22.896], [-1.641, 11.031, 22.868], [0.05, 1.85, 22.737], [-2.073, 8.116, 22.794], [-4.55, 11.445, 22.882], [-2.866, 2.257, 22.816], [-5.393, 5.594, 22.848], [0.464, 4.781, 22.824]]}}], "notes_on_the_results": {"notes": ["in cells 1 and 2 the two interfaces together are rich in the semiconductor's anions, as the search could choose among a face's endings and add atoms; a real contact with fewer to draw on could have another barrier", "at electron barriers under 0.09 eV the Fermi level is inside r²SCAN's own conduction band, whose electrons may hold the barrier up", "in all of its cells the two crystals have mixed, so the interface isn't abrupt: the barrier there is that of the mixed layer found, and not of the contact's own crystal and face, and the interface energy includes the heat of that reaction, as far as this thin cell and short search let it go", "the search could add or remove atoms at the chemical potentials given, as if from a reservoir, and the interface energy includes what that gained; had the two crystals been their only source, with pure elements left over, the same cells would give 0.86 J/m², or less if those elements reacted in turn"]}, "run_times": ["structure search with the learned potential PET-MAD, 3 runs (120 to 158 atoms): 708 to 905 s each on 16 vCPUs (AMD EPYC).", "r²SCAN relaxation in our DFT code, 2 runs (121 to 158 atoms): 428 to 541 s each on 16 vCPUs (AMD EPYC).", "r²SCAN single point in our DFT code (121 atoms): 1,511 s on 16 vCPUs (Intel Xeon).", "r²SCAN single point in our DFT code (158 atoms): 196 s on 60 vCPUs (Intel Xeon)."]}